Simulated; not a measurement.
{"material": "amorphous SiO₂/largely crystalline HfO₂ with an oxide layer of 50% B and 50% Sc, at 10.9×10¹⁴ cations/cm²", "family": "thinner and thicker dipole layers between amorphous silica and largely crystalline hafnia", "design": {"dopant": "Sc", "codopant": "B", "share": 50, "cations": 12}, "added_cations_1e14_per_cm2": {"B": 5.44, "Sc": 5.44}, "method": "Learned potentials made this structure. NEP89 quenched the two films, and PET-MAD relaxed them, and then, with every mass set to 25 u, melted the middle of the stack at 5000 K, held it at 3200 K for 4.5 ps, cooled it to 1400 K in 9 ps and then to 100 K, and relaxed it. r²SCAN at 500 eV (PAW, Γ point, dipole correction) then relaxed it for up to 12 steps, towards 0.12 eV/Å. Atoms tagged 0 stayed where the potentials put them, and those tagged 2 moved as one body. The undoped stacks' and crystalline oxides' values were calculated beforehand in the DFT code, with the same PAW files. A threshold shift is the vacuum step of a blank, which is the same stack with a layer of HfO₂, less this stack's. The blank's layer has as many cations as this one. What HSE06 adds to the blank is taken from a blank with eight. No cell was tested for whether bonds still join the silica to the hafnia.", "check_against_measurements": "At this dose the method failed its check. With La, Al and Y, mean shifts from the blank were 0.37 V off, where predicting no shift gives 0.29, though the three came out in the measured order. From the stack with no layer, which wasn't the check's zero, they were 0.20 V off. The measured values were interpolated or scaled from other doses, and the other elements and quantities are unchecked at this one. No measured shift was compared for B. Measured with Sc alone, in other stacks: −0.05 V for a whole film of its oxide, with fixed charge taken out (Adachi et al., ECS Transactions 11(4), 157, 2007).", "limits": "There is no silicon channel, gate metal or fixed charge, and the layer was put at the interface by hand. The potentials have no explicit long-range electrostatics. PET-MAD's energies favour large dipoles more than r²SCAN's do, so it probably exaggerates differences between layers. The slab's free faces can set its gap. The melt's height is fixed by an assumed volume for each oxide, which the added thickness mostly repeats.", "note": "This is one small glass. Its step scatters from glass to glass by 0.6 to 1.2 V, depending on the layer, so only the mean of many is a prediction. A state's shares are as the DFT code divides it among the atoms, and another division would give other shares.", "zero_of_the_shifts": "The blank only adds HfO₂ to HfO₂, which should shift nothing, yet its vacuum step lies 0.41 ± 0.05 V from that of the stack with no layer, for an unknown cause. So the zero of these shifts is unsure by about that much, and those from the blank were mostly more negative than the measured ones. This layer's mean shift is negative from the blank and positive from the stack with no layer, so the calculation doesn't show which way it moves a threshold.", "threshold_shift_of_all_cells_V": {"mean": -0.246, "standard_error": 0.081, "cells": 127, "mean_from_the_stack_with_no_layer": 0.161}, "r2SCAN": {"vacuum_step_hafnia_less_silica_eV": -2.056, "slab_gap_eV": 3.704, "highest_filled_state_shares": {"O": 0.93, "Si": 0.0, "Hf": 0.02, "B": 0.02, "Sc": 0.03}, "lowest_empty_state_shares": {"O": 0.31, "Si": 0.01, "Hf": 0.09, "B": 0.03, "Sc": 0.56}, "threshold_shift_V": 0.109, "largest_force_left_eV_per_angstrom": 0.087, "dopants": {"B": {"effective_coordination_number": 3.08, "oxygen_bond_angstrom": 1.392, "share_of_its_oxygens_on_Si": 0.26, "share_of_its_oxygens_on_Hf": 0.47}, "Sc": {"effective_coordination_number": 4.75, "oxygen_bond_angstrom": 2.064, "share_of_its_oxygens_on_Si": 0.44, "share_of_its_oxygens_on_Hf": 0.52}}, "Si_O_Si_bridges": 39, "oxygens_on_one_Si": 18, "O_O_bonds": 0}, "structure_from_the_learned_potentials": {"cell_angstrom": [10.5, 10.5, 30.0], "elements": "O O O O O Si O Si O O O O Si O Si O Si O Si O O O O Si O Si Si Si O Si O O O Si O Si Si O Si Si O O Si O O Si O Si O O O O O O O Si Si O O O O Si O O O O O O Si O O Si O O O O Hf O Hf Hf Hf Hf O O O O O O O Hf O O O O O O Hf O Hf Hf O O O O O O Hf O O O O Hf O Hf O O O Hf O Hf O O O O Hf O O O O O Hf Hf Hf O O Hf Hf O O Hf O Hf Hf Hf B B B O B O Sc O B O O O Sc O O O O O Sc O Sc O O O B Sc O O O Sc", "tags": "111010001010100110011111111010010001111111010010001100111010000001000010112111222221212221211121221211112122112121212222221122122212111112112112111111111111111111111111111111", "positions_angstrom": [[3.394, 2.263, 9.732], [2.348, 7.791, 10.039], [3.585, 6.576, 11.819], [7.817, 4.798, 8.144], [8.05, 3.076, 11.785], [1.522, 1.25, 6.393], [5.402, 3.393, 7.887], [4.64, 0.647, 6.524], [5.942, 10.036, 13.026], [2.52, 8.545, 5.573], [4.452, 4.798, 9.937], [1.077, 5.396, 6.874], [4.139, 0.846, 9.482], [9.558, 6.74, 8.105], [8.636, 4.002, 6.987], [9.419, 0.985, 9.337], [2.735, 7.911, 11.605], [3.071, 0.876, 6.279], [10.462, 2.067, 8.746], [5.512, 9.005, 15.956], [3.683, 9.166, 11.979], [8.472, 9.196, 9.987], [4.526, 7.128, 17.555], [9.21, 4.228, 11.713], [8.106, 1.556, 13.744], [0.574, 9.418, 12.904], [4.346, 8.721, 17.095], [1.106, 8.886, 6.29], [7.579, 6.766, 9.862], [4.436, 5.568, 5.892], [0.708, 10.421, 5.83], [0.721, 2.657, 10.013], [4.964, 9.688, 5.89], [10.241, 6.297, 6.685], [1.336, 2.779, 5.787], [5.191, 9.702, 11.659], [3.663, 5.034, 11.355], [8.166, 0.665, 11.643], [0.782, 2.539, 16.25], [9.227, 10.486, 10.576], [4.815, 9.829, 18.258], [9.347, 4.949, 10.268], [2.011, 4.146, 6.42], [8.023, 8.029, 12.256], [1.316, 8.785, 7.917], [4.153, 4.334, 8.371], [1.534, 10.28, 13.818], [5.995, 3.208, 6.362], [0.04, 7.7, 5.907], [4.352, 5.691, 7.512], [9.112, 5.354, 12.935], [1.357, 8.037, 12.452], [7.597, 3.036, 6.257], [9.241, 5.176, 6.018], [2.971, 10.227, 9.43], [2.158, 2.743, 10.744], [7.502, 8.114, 10.729], [9.753, 3.099, 7.728], [5.954, 8.583, 10.754], [5.626, 4.54, 5.498], [3.855, 8.33, 7.812], [4.02, 8.399, 6.182], [4.667, 7.1, 5.446], [5.421, 1.825, 5.758], [1.115, 1.322, 7.938], [5.088, 0.544, 10.749], [2.792, 3.655, 7.773], [5.012, 0.698, 8.108], [2.661, 8.774, 8.834], [3.067, 4.83, 5.378], [1.227, 2.571, 14.706], [8.626, 5.834, 9.073], [9.709, 8.358, 20.503], [2.336, 2.93, 21.068], [2.275, 2.003, 24.621], [7.507, 8.636, 17.112], [5.1, 6.677, 19.483], [2.309, 0.295, 20.94], [7.525, 8.4, 24.194], [2.273, 5.814, 23.099], [0.525, 8.401, 24.197], [0.525, 3.15, 24.196], [7.525, 6.927, 22.806], [7.491, 9.972, 19.351], [0.524, 9.652, 22.612], [9.978, 5.907, 15.371], [0.525, 1.679, 22.806], [5.776, 7.255, 24.62], [0.525, 4.402, 22.614], [7.666, 4.653, 20.219], [9.273, 9.694, 24.567], [9.331, 0.533, 20.996], [2.132, 5.884, 21.043], [2.83, 8.974, 16.703], [9.274, 2.003, 24.62], [0.522, 4.778, 19.251], [4.025, 8.4, 24.197], [7.524, 1.678, 22.806], [4.192, 10.137, 20.272], [5.774, 5.814, 23.098], [7.296, 1.852, 18.537], [5.745, 0.518, 21.008], [5.716, 5.416, 20.958], [6.224, 3.067, 20.497], [2.274, 7.254, 24.622], [1.571, 8.396, 19.498], [5.774, 0.565, 23.096], [9.274, 7.253, 24.622], [4.443, 8.206, 20.367], [0.964, 1.693, 19.676], [4.022, 4.4, 22.615], [0.548, 6.689, 20.26], [7.524, 9.651, 22.61], [3.362, 4.919, 17.009], [4.023, 9.65, 22.613], [4.576, 3.328, 16.903], [2.272, 9.695, 24.57], [2.274, 0.565, 23.097], [0.525, 6.928, 22.807], [9.275, 0.565, 23.095], [5.774, 2.004, 24.621], [5.774, 4.446, 24.572], [8.762, 0.74, 16.822], [8.889, 3.017, 20.555], [7.524, 3.15, 24.197], [4.025, 1.678, 22.807], [1.7, 6.245, 17.234], [4.024, 6.927, 22.81], [7.522, 4.401, 22.613], [2.272, 4.445, 24.573], [7.534, 1.325, 20.41], [9.275, 5.814, 23.097], [8.389, 8.243, 18.962], [1.997, 5.123, 13.767], [9.331, 5.636, 20.97], [0.261, 4.38, 14.07], [4.307, 3.648, 20.6], [9.274, 4.443, 24.57], [10.201, 9.818, 18.174], [0.408, 10.032, 20.31], [5.775, 9.696, 24.569], [0.345, 3.472, 20.696], [10.326, 5.212, 17.318], [4.025, 3.15, 24.198], [3.375, 4.952, 13.909], [2.324, 1.755, 20.209], [8.121, 1.861, 12.444], [2.257, 4.348, 10.984], [9.978, 0.388, 17.287], [9.836, 3.372, 16.146], [7.92, 2.76, 16.941], [0.019, 10.119, 11.503], [4.909, 2.253, 16.104], [3.623, 1.743, 19.608], [7.406, 8.138, 14.797], [4.031, 4.921, 19.043], [2.683, 1.313, 13.862], [0.626, 1.083, 16.911], [6.236, 1.755, 16.244], [9.79, 8.987, 13.832], [1.631, 3.706, 17.017], [2.423, 1.913, 12.067], [8.925, 7.157, 13.887], [4.043, 1.674, 15.259], [6.731, 0.142, 17.547], [3.889, 5.234, 15.132], [4.132, 4.455, 12.843], [7.13, 6.732, 19.33], [6.811, 8.486, 15.938], [1.253, 8.184, 17.529], [10.492, 3.474, 12.349], [8.379, 4.457, 18.17], [9.95, 7.029, 18.23], [7.796, 9.991, 13.482]]}, "structure_after_r2SCAN": {"cell_angstrom": [10.5, 10.5, 30.0], "elements": "O O O O O Si O Si O O O O Si O Si O Si O Si O O O O Si O Si Si Si O Si O O O Si O Si Si O Si Si O O Si O O Si O Si O O O O O O O Si Si O O O O Si O O O O O O Si O O Si O O O O Hf O Hf Hf Hf Hf O O O O O O O Hf O O O O O O Hf O Hf Hf O O O O O O Hf O O O O Hf O Hf O O O Hf O Hf O O O O Hf O O O O O Hf Hf Hf O O Hf Hf O O Hf O Hf Hf Hf B B B O B O Sc O B O O O Sc O O O O O Sc O Sc O O O B Sc O O O Sc", "tags": "111010001010100110011111111010010001111111010010001100111010000001000010112111222221212221211121221211112122112121212222221122122212111112112112111111111111111111111111111111", "positions_angstrom": [[3.393, 2.262, 9.728], [2.363, 7.776, 10.031], [3.571, 6.562, 11.835], [7.817, 4.798, 8.144], [8.063, 3.05, 11.752], [1.522, 1.25, 6.393], [5.402, 3.393, 7.887], [4.64, 0.647, 6.524], [5.93, 10.016, 13.014], [2.52, 8.545, 5.573], [4.453, 4.79, 9.941], [1.077, 5.396, 6.874], [4.137, 0.844, 9.477], [9.558, 6.74, 8.105], [8.636, 4.002, 6.987], [9.424, 0.983, 9.333], [2.729, 7.897, 11.597], [3.071, 0.876, 6.279], [10.462, 2.067, 8.746], [5.498, 9.019, 15.912], [3.668, 9.155, 11.975], [8.455, 9.182, 9.947], [4.527, 7.16, 17.516], [9.202, 4.22, 11.696], [8.114, 1.53, 13.709], [0.555, 9.396, 12.874], [4.336, 8.745, 17.053], [1.106, 8.886, 6.29], [7.559, 6.753, 9.852], [4.436, 5.568, 5.892], [0.708, 10.421, 5.83], [0.715, 2.681, 10.001], [4.964, 9.688, 5.89], [10.241, 6.297, 6.685], [1.336, 2.779, 5.787], [5.172, 9.699, 11.65], [3.673, 5.021, 11.362], [8.152, 0.64, 11.61], [0.766, 2.572, 16.207], [9.213, 10.463, 10.547], [4.803, 9.845, 18.221], [9.351, 4.958, 10.265], [2.011, 4.146, 6.42], [7.991, 8.038, 12.223], [1.316, 8.785, 7.917], [4.153, 4.334, 8.371], [1.504, 10.261, 13.799], [5.995, 3.208, 6.362], [0.04, 7.7, 5.907], [4.352, 5.691, 7.512], [9.077, 5.336, 12.922], [1.34, 8.016, 12.431], [7.597, 3.036, 6.257], [9.241, 5.176, 6.018], [2.968, 10.225, 9.436], [2.153, 2.734, 10.729], [7.474, 8.114, 10.693], [9.753, 3.099, 7.728], [5.929, 8.589, 10.725], [5.626, 4.54, 5.498], [3.855, 8.33, 7.812], [4.02, 8.399, 6.182], [4.667, 7.1, 5.446], [5.421, 1.825, 5.758], [1.115, 1.322, 7.938], [5.074, 0.548, 10.755], [2.792, 3.655, 7.773], [5.012, 0.698, 8.108], [2.661, 8.774, 8.834], [3.067, 4.83, 5.378], [1.196, 2.557, 14.662], [8.626, 5.834, 9.073], [9.719, 8.372, 20.45], [2.353, 2.939, 21.032], [2.29, 2.005, 24.579], [7.478, 8.673, 17.094], [5.122, 6.694, 19.433], [2.318, 0.321, 20.905], [7.54, 8.403, 24.152], [2.288, 5.817, 23.057], [0.54, 8.404, 24.155], [0.54, 3.152, 24.154], [7.54, 6.93, 22.764], [7.511, 10.02, 19.301], [0.539, 9.654, 22.57], [9.995, 5.934, 15.325], [0.54, 1.681, 22.765], [5.791, 7.258, 24.578], [0.54, 4.404, 22.572], [7.679, 4.678, 20.178], [9.288, 9.697, 24.526], [9.35, 0.552, 20.957], [2.122, 5.877, 20.991], [2.823, 9.006, 16.654], [9.289, 2.005, 24.578], [0.511, 4.789, 19.189], [4.04, 8.403, 24.156], [7.539, 1.68, 22.764], [4.2, 10.142, 20.24], [5.789, 5.816, 23.056], [7.241, 1.9, 18.507], [5.76, 0.518, 20.965], [5.712, 5.441, 20.921], [6.235, 3.09, 20.482], [2.289, 7.256, 24.581], [1.576, 8.428, 19.447], [5.788, 0.567, 23.054], [9.289, 7.256, 24.58], [4.464, 8.214, 20.318], [0.985, 1.712, 19.624], [4.037, 4.402, 22.573], [0.561, 6.704, 20.181], [7.539, 9.654, 22.568], [3.362, 4.979, 16.964], [4.037, 9.653, 22.571], [4.54, 3.374, 16.824], [2.287, 9.698, 24.529], [2.289, 0.568, 23.055], [0.54, 6.931, 22.765], [9.29, 0.568, 23.053], [5.789, 2.007, 24.579], [5.789, 4.448, 24.531], [8.737, 0.783, 16.818], [8.909, 3.038, 20.49], [7.539, 3.152, 24.155], [4.04, 1.68, 22.766], [1.694, 6.294, 17.236], [4.039, 6.929, 22.768], [7.537, 4.404, 22.571], [2.286, 4.447, 24.531], [7.546, 1.348, 20.366], [9.29, 5.817, 23.056], [8.39, 8.277, 18.919], [2.024, 5.102, 13.782], [9.346, 5.652, 20.927], [0.272, 4.383, 14.04], [4.315, 3.664, 20.551], [9.289, 4.446, 24.528], [10.189, 9.854, 18.139], [0.417, 10.052, 20.266], [5.79, 9.698, 24.528], [0.367, 3.491, 20.644], [10.307, 5.244, 17.264], [4.04, 3.152, 24.156], [3.405, 4.98, 13.904], [2.343, 1.767, 20.165], [8.122, 1.834, 12.407], [2.268, 4.33, 11.009], [9.958, 0.434, 17.27], [9.815, 3.396, 16.108], [7.883, 2.797, 16.911], [0.004, 10.09, 11.473], [4.876, 2.277, 16.056], [3.643, 1.753, 19.566], [7.418, 8.156, 14.79], [4.048, 4.942, 18.994], [2.662, 1.287, 13.826], [0.603, 1.136, 16.902], [6.204, 1.787, 16.206], [9.772, 8.97, 13.798], [1.617, 3.769, 16.927], [2.384, 1.877, 12.041], [8.89, 7.149, 13.838], [4.005, 1.675, 15.233], [6.705, 0.182, 17.516], [3.924, 5.348, 15.108], [4.163, 4.454, 12.85], [7.148, 6.748, 19.288], [6.796, 8.509, 15.913], [1.236, 8.228, 17.468], [10.504, 3.496, 12.326], [8.363, 4.478, 18.127], [9.938, 7.065, 18.166], [7.786, 9.98, 13.457]]}, "run_times": ["melt and quench of 2 cells with the learned potential PET-MAD, 64 runs (174 atoms): 3,039 to 5,379 s each on 4 vCPUs (AMD EPYC).", "r²SCAN relaxation, 127 runs (174 atoms): 98 to 826 s each on 16 vCPUs (AMD EPYC, Intel Xeon).", "HSE06 single point, 4 runs (174 atoms): 584 to 919 s each on 16 vCPUs (AMD EPYC, Intel Xeon)."]}